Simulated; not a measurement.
{"formula": "CsP4H7", "space_group": "P1", "property": "effective masses", "method": {"name": "r²SCAN without spin–orbit coupling or phonons, as the bare bands' conductivity masses, averaged over each edge's carriers at 300 K", "program": "The DFT code and BoltzTraP2 26.3.1", "known_error": "In our tests against HSE06 with spin–orbit coupling, r²SCAN's mean masses were 8% off for the electrons of 12 semiconductors and 13% off for the holes of nine, which were mostly too light."}, "notes": ["A carrier's mass is the harmonic mean over directions.", "The distance to the next band is the least at one k-point, among the states within 0.1 eV of the edge.", "Coordinates of k are in the reciprocal axes of the conventional cell.", "The remaining notes are on the crystal's structure and ground state.", "The gap in r²SCAN is typically 20 to 30% too narrow, by our tests."], "values": {"electron_mass_mₑ": 0.68, "electron_masses_by_direction_mₑ": {"at 18° from [1−1−1]": 0.31, "at 14° from [11−1]": 1.4, "at 20° from the normal to the bc plane": 2.5}, "electron_density_of_states_mass_mₑ": 1.6, "effective_density_of_conduction_states_at_300_K_per_cm3": 4.9e+19, "conduction_bottom_at": "near k = (−0.22, 0.33, 0.21)", "distance_to_the_next_conduction_band_eV": 0.37, "hole_mass_mₑ": 1.8, "hole_masses_by_direction_mₑ": {"at 24° from [01−1]": 0.93, "at 16° from [1−1−1]": 2.3, "at 9° from [111]": 6.7}, "hole_density_of_states_mass_mₑ": 2.0, "effective_density_of_valence_states_at_300_K_per_cm3": 7.3e+19, "valence_top_at": "zone-boundary point k = (0, 0.5, −0.5)", "distance_to_the_next_valence_band_eV": 1.29}, "structure": {"cell": {"a": 5.982, "b": 6.153, "c": 7.01, "alpha": 111.19, "beta": 96.48, "gamma": 113.25}, "sites": [["Cs", "1a", 0, 0, 0], ["P", "1a", 0.2848, 0.2073, 0.5927], ["P", "1a", 0.2779, 0.5678, 0.7899], ["P", "1a", 0.6261, 0.7619, 0.4448], ["P", "1a", 0.7401, 0.4873, 0.2299], ["H", "1a", 0.0702, 0.4753, 0.8737], ["H", "1a", 0.129, 0.6067, 0.6436], ["H", "1a", 0.364, 0.6434, 0.3317], ["H", "1a", 0.5553, 0.3246, 0.6743], ["H", "1a", 0.5471, 0.3715, 0.0317], ["H", "1a", 0.6085, 0.2829, 0.2878], ["H", "1a", 0.7057, 0.9451, 0.3572]], "relaxed_in": "r²SCAN", "starting_structure": "a calculated one from the Alexandria database"}, "ground_state": {"method": "r²SCAN", "program": "dft", "energy_above_hull_meV_per_atom": 40, "magnetic_order": "none"}, "run_times": {"this_property": ["r²SCAN single point with band energies, 5 runs (12 atoms, 48 k-points): from 5 s (bands at 270 k-points) to 13 s (bands at 320 k-points) on 16 vCPUs, summing to 46 s.", "r²SCAN single point with band energies (12 atoms, 48 k-points, bands at 1 k-point): 11 s on 4 vCPUs (Intel Xeon).", "BoltzTraP2, band interpolation and Boltzmann transport (12 atoms, 3 bands, 658 irreducible k-points): 12 s on 4 vCPUs (AMD EPYC).", "Together these used 14 vCPU-minutes."]}}